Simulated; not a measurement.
{"series": "Core levels after adsorption of compounds of Ga on bare Cu(111)", "what_changes": "the ligands", "about": "These values are gathered from the members' own records, and the series may have further members that aren't given here. A pair of members is compared in the methods that have both. The methods disagree on it if two put it in opposite orders, each by more than any stated margin, and it's otherwise too close to tell if one is within that margin. Signs are counted likewise. A percentage is null where the mean size is within the margin. Agreement between methods doesn't show that they're right.", "quantities": [{"quantity": "Ga 2p3/2 binding energy from the Fermi level, in eV", "methods_and_checks": ["Plane-wave PAW DFT in VASP 6.6.1, as the difference of total energies with and without a core hole, corrected on a surface for the hole's periodic images. Each functional takes the same structure, which r²SCAN+rVV10 in our DFT code relaxed, mostly from a learned potential's proposal. Each element's binding energies are tied to one measured line, so the functionals' agreement on their size shows little, and it's their changes between members that test them. The runs have a frozen core, and on our test molecules r²SCAN's 2p shifts of Al, Si, P and S were on average 6 to 7% larger than all-electron PySCF's, by up to 0.6 eV, and some metals' were off by as large a share or more. A small shift whose initial- and final-state parts nearly cancel can be off by a larger one. A member with unlike atoms of an element gives the sort that its note names. Unless the quantity names an element, that atom can be of another element from one member to the next, as the one that binds comes first. Outside metals each face has its own zero, its vacuum level, so a change of binding energy between faces includes that of their potentials, and spectra wouldn't show it as it stands. Members can differ in their site and coverage, and their own records have the known errors."], "members": [{"member": "GaF3", "note": "2p3/2 of Ga in GaF3, bonded to 3 F, and to Cu of the surface; its sort is unchecked against measurements", "r²SCAN": 1116.25, "RPBE": 1116.21, "PBEsol": 1116.16}, {"member": "GaEt3", "note": "2p3/2 of Ga in GaEt3, bonded to 3 C, and to 3 Cu of the surface; its sort is unchecked against measurements", "r²SCAN": 1115.54, "RPBE": 1115.54, "PBEsol": 1115.49}], "agreement": {"margin": 0.1, "all methods": {"on_each_member's_sign": {"agree": 2, "disagree": 0}, "on_each_pair's_order": {"agree": 1, "disagree": 0}}, "RPBE against r²SCAN": {"on_each_member's_sign": {"agree": 2, "disagree": 0}, "on_each_pair's_order": {"agree": 1, "disagree": 0}, "mean_difference": -0.02, "mean_absolute_difference_as_percent_of_the_mean_size": 0.0, "mean_absolute_difference_in_changes_between_members_as_percent_of_their_mean_size": 5.6}, "PBEsol against r²SCAN": {"on_each_member's_sign": {"agree": 2, "disagree": 0}, "on_each_pair's_order": {"agree": 1, "disagree": 0}, "mean_difference": -0.07, "mean_absolute_difference_as_percent_of_the_mean_size": 0.0, "mean_absolute_difference_in_changes_between_members_as_percent_of_their_mean_size": 5.6}}}, {"quantity": "shift of the named atom's line from the free molecule's, in eV", "methods_and_checks": ["Plane-wave PAW DFT in VASP 6.6.1, as the difference of total energies with and without a core hole, corrected on a surface for the hole's periodic images. Each functional takes the same structure, which r²SCAN+rVV10 in our DFT code relaxed, mostly from a learned potential's proposal. Each element's binding energies are tied to one measured line, so the functionals' agreement on their size shows little, and it's their changes between members that test them. The runs have a frozen core, and on our test molecules r²SCAN's 2p shifts of Al, Si, P and S were on average 6 to 7% larger than all-electron PySCF's, by up to 0.6 eV, and some metals' were off by as large a share or more. A small shift whose initial- and final-state parts nearly cancel can be off by a larger one. A member with unlike atoms of an element gives the sort that its note names. Unless the quantity names an element, that atom can be of another element from one member to the next, as the one that binds comes first. Outside metals each face has its own zero, its vacuum level, so a change of binding energy between faces includes that of their potentials, and spectra wouldn't show it as it stands. Members can differ in their site and coverage, and their own records have the known errors."], "members": [{"member": "GaF3", "note": "2p3/2 of Ga in GaF3, bonded to 3 F, and to Cu of the surface; counted from free GaF3's Ga bonded to 3 F; its sort is unchecked against measurements", "r²SCAN": -6.01, "RPBE": -5.94, "PBEsol": -5.81}, {"member": "GaEt3", "note": "2p3/2 of Ga in GaEt3, bonded to 3 C, and to 3 Cu of the surface; counted from free GaEt3's Ga bonded to 3 C; its sort is unchecked against measurements", "r²SCAN": -2.38, "RPBE": -2.46, "PBEsol": -2.25}], "agreement": {"margin": 0.1, "all methods": {"on_each_member's_sign": {"agree": 2, "disagree": 0}, "on_each_pair's_order": {"agree": 1, "disagree": 0}}, "RPBE against r²SCAN": {"on_each_member's_sign": {"agree": 2, "disagree": 0}, "on_each_pair's_order": {"agree": 1, "disagree": 0}, "mean_difference": -0.005, "mean_absolute_difference_as_percent_of_the_mean_size": 1.8, "mean_absolute_difference_in_changes_between_members_as_percent_of_their_mean_size": 4.1}, "PBEsol against r²SCAN": {"on_each_member's_sign": {"agree": 2, "disagree": 0}, "on_each_pair's_order": {"agree": 1, "disagree": 0}, "mean_difference": 0.165, "mean_absolute_difference_as_percent_of_the_mean_size": 3.9, "mean_absolute_difference_in_changes_between_members_as_percent_of_their_mean_size": 1.9}}}, {"quantity": "shift from the substrate's own line, of a surface atom that the species has changed, in eV", "methods_and_checks": ["Plane-wave PAW DFT in VASP 6.6.1, as the difference of total energies with and without a core hole, corrected on a surface for the hole's periodic images. Each functional takes the same structure, which r²SCAN+rVV10 in our DFT code relaxed, mostly from a learned potential's proposal. Each element's binding energies are tied to one measured line, so the functionals' agreement on their size shows little, and it's their changes between members that test them. The runs have a frozen core, and on our test molecules r²SCAN's 2p shifts of Al, Si, P and S were on average 6 to 7% larger than all-electron PySCF's, by up to 0.6 eV, and some metals' were off by as large a share or more. A small shift whose initial- and final-state parts nearly cancel can be off by a larger one. A member with unlike atoms of an element gives the sort that its note names. Unless the quantity names an element, that atom can be of another element from one member to the next, as the one that binds comes first. Outside metals each face has its own zero, its vacuum level, so a change of binding energy between faces includes that of their potentials, and spectra wouldn't show it as it stands. Members can differ in their site and coverage, and their own records have the known errors."], "members": [{"member": "GaF3", "note": "2p3/2 of surface Cu bonded to 9 Cu, and to F of the species; its sort is unchecked against measurements", "r²SCAN": -0.46, "RPBE": -0.46, "PBEsol": -0.46}, {"member": "GaEt3", "note": "2p3/2 of surface Cu bonded to 9 Cu, and to Ga of the species; its sort is unchecked against measurements", "r²SCAN": -0.16, "RPBE": -0.17, "PBEsol": -0.18}], "agreement": {"margin": 0.1, "all methods": {"on_each_member's_sign": {"agree": 2, "disagree": 0}, "on_each_pair's_order": {"agree": 1, "disagree": 0}}, "RPBE against r²SCAN": {"on_each_member's_sign": {"agree": 2, "disagree": 0}, "on_each_pair's_order": {"agree": 1, "disagree": 0}, "mean_difference": -0.005, "mean_absolute_difference_as_percent_of_the_mean_size": 1.6, "mean_absolute_difference_in_changes_between_members_as_percent_of_their_mean_size": 3.3}, "PBEsol against r²SCAN": {"on_each_member's_sign": {"agree": 2, "disagree": 0}, "on_each_pair's_order": {"agree": 1, "disagree": 0}, "mean_difference": -0.01, "mean_absolute_difference_as_percent_of_the_mean_size": 3.2, "mean_absolute_difference_in_changes_between_members_as_percent_of_their_mean_size": 6.7}}}]}